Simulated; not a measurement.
{"formula": "Ca2ZrTiSi2O10", "space_group": "P-1", "property": "infrared spectrum", "method": {"name": "r²SCAN, from the harmonic vibrations at Γ and the Born charges", "program": "dft", "known_error": "In our tests of r²SCAN on 200 measured infrared and Raman lines of 41 crystals, half of the frequencies were within 1.6% and nine in ten within 7%, soft ones worst, but no intensity was compared with a measurement."}, "notes": ["By symmetry, the optical modes are 21Ag, seen in Raman spectra alone; and 24Au, seen in infrared spectra alone.", "Only a few kinds of bond are examined in naming a mode's motion, so it may also stretch others.", "The lines are at their harmonic, transverse frequencies. Stability away from Γ wasn't calculated. Intensities are areas, averaged over directions and for a mole of the formula as it's written. A relative one has the largest as 100, and is null where symmetry forbids the line. Only the main shares of the kinetic energy are given.", "The remaining notes are on the crystal's structure and ground state.", "In a wide-gap oxide of Ti, V, Nb, Ta, Mo or W, the gap in r²SCAN is typically 0 to 15% below the measured edge of absorption, by our tests."], "caution": "Some of these results are doubtful; see the notes after them.", "structure": {"cell": {"a": 5.415, "b": 5.583, "c": 7.252, "alpha": 104.26, "beta": 102.65, "gamma": 106.41}, "sites": [["Ca", "2i", 0.3373, 0.6684, 0.7041], ["Zr", "1a", 0, 0, 0], ["Ti", "1b", 0, 0, 0.5], ["Si", "2i", 0.323, 0.6858, 0.2556], ["O", "2i", 0.0876, 0.9294, 0.7379], ["O", "2i", 0.0943, 0.6815, 0.3733], ["O", "2i", 0.2724, 0.3915, 0.1113], ["O", "2i", 0.323, 0.8888, 0.1289], ["O", "2i", 0.3894, 0.2396, 0.5691]], "relaxed_in": "r²SCAN", "starting_structure": "a calculated one from the Materials Project"}, "values": {"infrared_active_lines": 24, "strongest_line_cm-1": 475, "its_intensity_km_per_mol": 2452, "total_intensity_km_per_mol": 18996, "highest_polar_longitudinal_frequency_cm-1": 1029, "lines": [{"frequency_cm-1": 99, "symmetry": "Au", "relative_intensity": 8, "raman_active": false, "kinetic_energy": "Ca 66%"}, {"frequency_cm-1": 102, "symmetry": "Ag", "relative_intensity": null, "raman_active": true, "kinetic_energy": "Ca 79%, O 19%"}, {"frequency_cm-1": 144, "symmetry": "Ag", "relative_intensity": null, "raman_active": true, "kinetic_energy": "O 67%, Ca 19%"}, {"frequency_cm-1": 146, "symmetry": "Au", "relative_intensity": 2, "raman_active": false, "kinetic_energy": "O 39%, Zr 36%"}, {"frequency_cm-1": 151, "symmetry": "Au", "relative_intensity": 15, "raman_active": false, "kinetic_energy": "Zr 47%, Ti 20%, O 18%"}, {"frequency_cm-1": 178, "symmetry": "Ag", "relative_intensity": null, "raman_active": true, "kinetic_energy": "O 66%, Ca 21%"}, {"frequency_cm-1": 192, "symmetry": "Au", "relative_intensity": 53, "raman_active": false, "kinetic_energy": "O 41%, Zr 23%, Ti 17%"}, {"frequency_cm-1": 207, "symmetry": "Ag", "relative_intensity": null, "raman_active": true, "kinetic_energy": "O 70%, Ca 20%"}, {"frequency_cm-1": 211, "symmetry": "Au", "relative_intensity": 35, "raman_active": false, "kinetic_energy": "O 61%, Ca 29%"}, {"frequency_cm-1": 224, "symmetry": "Ag", "relative_intensity": null, "raman_active": true, "kinetic_energy": "Ca 77%, O 21%"}, {"frequency_cm-1": 235, "symmetry": "Au", "relative_intensity": 4, "raman_active": false, "kinetic_energy": "O 58%, Ca 17%, Zr 17%"}, {"frequency_cm-1": 256, "symmetry": "Au", "relative_intensity": 11, "raman_active": false, "kinetic_energy": "O 51%, Ca 20%, Ti 18%"}, {"frequency_cm-1": 272, "symmetry": "Au", "relative_intensity": 16, "raman_active": false, "kinetic_energy": "O 45%, Zr 28%, Ca 18%"}, {"frequency_cm-1": 284, "symmetry": "Ag", "relative_intensity": null, "raman_active": true, "kinetic_energy": "Ca 60%, O 36%"}, {"frequency_cm-1": 287, "symmetry": "Au", "relative_intensity": 20, "raman_active": false, "kinetic_energy": "O 64%, Ti 16%"}, {"frequency_cm-1": 292, "symmetry": "Au", "relative_intensity": 63, "raman_active": false, "kinetic_energy": "O 55%, Ti 23%"}, {"frequency_cm-1": 293, "symmetry": "Ag", "relative_intensity": null, "raman_active": true, "kinetic_energy": "O 77%, Si 21%"}, {"frequency_cm-1": 299, "symmetry": "Au", "relative_intensity": 19, "raman_active": false, "kinetic_energy": "O 55%, Ti 25%"}, {"frequency_cm-1": 315, "symmetry": "Au", "relative_intensity": 49, "raman_active": false, "kinetic_energy": "O 53%, Ti 20%"}, {"frequency_cm-1": 316, "symmetry": "Ag", "relative_intensity": null, "raman_active": true, "kinetic_energy": "O 89%"}, {"frequency_cm-1": 325, "symmetry": "Ag", "relative_intensity": null, "raman_active": true, "kinetic_energy": "O 69%, Si 22%"}, {"frequency_cm-1": 348, "symmetry": "Ag", "relative_intensity": null, "raman_active": true, "kinetic_energy": "O 89%"}, {"frequency_cm-1": 350, "symmetry": "Au", "relative_intensity": 4, "raman_active": false, "kinetic_energy": "O 54%, Ca 20%, Ti 18%"}, {"frequency_cm-1": 383, "symmetry": "Ag", "relative_intensity": null, "raman_active": true, "kinetic_energy": "O 99%", "motion": "bends SiO₄ groups"}, {"frequency_cm-1": 391, "symmetry": "Au", "relative_intensity": 33, "raman_active": false, "kinetic_energy": "O 82%", "motion": "bends SiO₄ groups"}, {"frequency_cm-1": 422, "symmetry": "Ag", "relative_intensity": null, "raman_active": true, "kinetic_energy": "O 97%"}, {"frequency_cm-1": 444, "symmetry": "Au", "relative_intensity": 5, "raman_active": false, "kinetic_energy": "O 90%", "motion": "bends SiO₄ groups"}, {"frequency_cm-1": 475, "symmetry": "Au", "relative_intensity": 100, "raman_active": false, "kinetic_energy": "O 73%, Si 22%"}, {"frequency_cm-1": 489, "symmetry": "Ag", "relative_intensity": null, "raman_active": true, "kinetic_energy": "O 93%"}, {"frequency_cm-1": 495, "symmetry": "Au", "relative_intensity": 31, "raman_active": false, "kinetic_energy": "O 83%"}, {"frequency_cm-1": 534, "symmetry": "Au", "relative_intensity": 0, "raman_active": false, "kinetic_energy": "O 64%, Si 27%", "motion": "bends SiO₄ groups"}, {"frequency_cm-1": 537, "symmetry": "Ag", "relative_intensity": null, "raman_active": true, "kinetic_energy": "O 82%, Si 18%", "motion": "bends SiO₄ groups"}, {"frequency_cm-1": 548, "symmetry": "Au", "relative_intensity": 24, "raman_active": false, "kinetic_energy": "O 66%", "motion": "bends SiO₄ groups"}, {"frequency_cm-1": 560, "symmetry": "Ag", "relative_intensity": null, "raman_active": true, "kinetic_energy": "O 74%, Si 25%", "motion": "bends SiO₄ groups"}, {"frequency_cm-1": 567, "symmetry": "Ag", "relative_intensity": null, "raman_active": true, "kinetic_energy": "O 77%, Si 20%", "motion": "bends SiO₄ groups"}, {"frequency_cm-1": 569, "symmetry": "Au", "relative_intensity": 24, "raman_active": false, "kinetic_energy": "O 54%, Ti 29%"}, {"frequency_cm-1": 745, "symmetry": "Ag", "relative_intensity": null, "raman_active": true, "kinetic_energy": "O 90%", "motion": "stretches Ti–O"}, {"frequency_cm-1": 818, "symmetry": "Au", "relative_intensity": 89, "raman_active": false, "kinetic_energy": "O 57%, Si 43%", "motion": "stretches Si–O antisymmetrically"}, {"frequency_cm-1": 837, "symmetry": "Ag", "relative_intensity": null, "raman_active": true, "kinetic_energy": "O 61%, Si 39%", "motion": "stretches Si–O antisymmetrically"}, {"frequency_cm-1": 853, "symmetry": "Au", "relative_intensity": 35, "raman_active": false, "kinetic_energy": "O 82%, Si 17%", "motion": "stretches Si–O"}, {"frequency_cm-1": 883, "symmetry": "Ag", "relative_intensity": null, "raman_active": true, "kinetic_energy": "O 94%", "motion": "stretches Si–O"}, {"frequency_cm-1": 896, "symmetry": "Au", "relative_intensity": 50, "raman_active": false, "kinetic_energy": "O 69%, Si 30%", "motion": "stretches Si–O antisymmetrically"}, {"frequency_cm-1": 909, "symmetry": "Au", "relative_intensity": 84, "raman_active": false, "kinetic_energy": "O 62%, Si 37%", "motion": "stretches Si–O antisymmetrically"}, {"frequency_cm-1": 927, "symmetry": "Ag", "relative_intensity": null, "raman_active": true, "kinetic_energy": "O 62%, Si 38%", "motion": "stretches Si–O antisymmetrically"}, {"frequency_cm-1": 986, "symmetry": "Ag", "relative_intensity": null, "raman_active": true, "kinetic_energy": "O 70%, Si 29%", "motion": "stretches Si–O antisymmetrically"}]}, "ground_state": {"method": "r²SCAN", "program": "dft", "energy_above_hull_meV_per_atom": 10, "magnetic_order": "none"}, "notes_on_the_results": {"notes": ["The second strongest line, at 818 cm⁻¹, is 89% as strong as the strongest, so a small error could make them change places.", "The Born charges, as means over directions and each element's atoms, are 2.44 for Ca, 5.79 for Zr, 5.53 for Ti, 3.52 for Si and −2.32 for O. A line's dipole needn't follow from the mean Born charges, since their principal values run from 4.54 to 7.69 for Zr, from 4.35 to 7.11 for Ti and from −5.51 to −1.16 for O."]}, "run_times": {"this_property": ["r²SCAN DFPT Γ-point phonons, permittivity and Born charges with their ground state (16 atoms, 60 k-points, further k-points of its own for the field's response): 39 s on 16 vCPUs (AMD EPYC)."]}}